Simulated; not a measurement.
{"formula": "GeSiO4", "space_group": "P3_121", "property": "point defect", "of": {"defect": "Al on Si's site"}, "method": {"name": "HSE06 supercell at one k-point, with the atoms held where r²SCAN left them after a search in PBEsol, and corrected for its size", "program": "VASP 6.6.1, with our DFT code for the band gap and the permittivities, and pydefect 0.10.1 for the correction", "known_error": "Only two deep acceptors' levels were checked, which were 0.06 and 0.13 eV deeper than measured; it binds localised holes less deeply than our study in r²SCAN, by up to 2 eV in the widest gaps."}, "notes": ["Charges from +1 to −1 were calculated, in a supercell of 72 atoms whose images lie 9.9 Å apart. There, at one mean-value k-point, away from Γ, VASP relaxed seven defect structures with PBEsol, and then, with r²SCAN, the best at each charge that the defect held. A relaxation stops, often at its first step in the second functional, once it is predicted to gain under 4 meV more in the first or 8 meV in the second, and that gain is counted. One that runs out of steps may have up to 50 meV left. The size correction (after Kumagai and Oba) uses a static permittivity of 5.1 to 5.3 by axis.", "Only the nearest neighbours are listed, so longer bonds may be left out.", "The remaining notes are on the crystal's structure and ground state.", "The gap in r²SCAN is typically 20 to 30% too narrow, by our tests."], "caution": "Some of these results are doubtful; see the notes after them.", "structure": {"cell": {"a": 4.95, "c": 11.063}, "sites": [["Ge", "3a", 0.4577, 0, "1/3"], ["Si", "3b", 0.4588, 0, "5/6"], ["O", "6c", 0.1063, 0.7015, 0.2791], ["O", "6c", 0.1254, 0.7195, 0.7867]], "relaxed_in": "r²SCAN", "starting_structure": "an ordered model of a disordered alloy, made by putting other elements into a structure from the Materials Project or the Crystallography Open Database and relaxing it with the learned potential PET-OMat"}, "values": {"host_band_gap_eV": 6.5, "stable_charges": [0, -1], "further_charges_may_be_stable": true, "transition_levels": [{"charges": "0/-1", "above_valence_band_eV": 1.45, "below_conduction_band_eV": 5.05}]}, "ground_state": {"method": "r²SCAN", "program": "our DFT code", "energy_above_hull_meV_per_atom": 41, "magnetic_order": "none"}, "notes_on_the_results": {"notes": ["VASP then ran HSE06 on two of the defect's structures and on the perfect cell, with the atoms held. Those are the states that were stable in r²SCAN or might become so, and the hybrid hasn't tested any other charge. The valence-band top is the perfect cell's highest level, moved by r²SCAN's step from its k-point to the true top, and the gap of 6.5 eV is HSE06's by our DFT code.", "As the Fermi level rises through the gap, the defect's charge goes from 0 to −1. (0/−1) lies 1.45 eV above the valence-band top and 5.05 eV below the conduction-band bottom. No positive state was found to be stable in the gap (but no starting structure put a second hole into the first one's distortion).", "Counting from the valence-band top, the study from r²SCAN's energies, in the same gap, has (0/−1) at 2.38 eV. That study's energy at a charge of 0 isn't plain r²SCAN's, whose self-interaction tends to spread a carrier. The trapped hole's energy is taken from its orbital, as calculated in the same structure without that carrier.", "At a charge of −1, it has 4 O at 1.74 Å, where Si had 4 O at 1.62 Å. At a charge of 0, with one unpaired electron and 72% of the atoms' spin on one O, it has 4 O at 1.70 to 1.85 Å, where Si had 4 O at 1.62 Å.", "With self-interaction taken out, the study in r²SCAN traps a hole 2.38 eV from the valence-band top, at a charge of 0. Methods can differ by half an eV or more on such a carrier, even on one structure.", "HSE06 often makes so wide a gap too narrow, by a few tenths of an eV or, in the widest, by over 2 eV, so levels may lie further from one edge or both than is given, and one just inside the true gap may be missed."]}, "run_times": {"this_property": ["Our DFT code, r²SCAN single point (18 atoms, 50 k-points): 7 s on 4 vCPUs (AMD EPYC).", "Our DFT code, HSE06 single point with band energies (18 atoms, 36 k-points, bands at 1 k-point): 31 s on 16 vCPUs (AMD EPYC).", "Our DFT code, r²SCAN single point with band energies (18 atoms, 108 k-points, bands at 4 k-points): 14 s on 4 vCPUs (AMD EPYC).", "Our DFT code, r²SCAN DFPT Γ-point phonons, permittivity and Born charges with their ground state (18 atoms, 50 k-points, 50-point k-mesh for the density and further k-points of its own for the field's response): 34 s on 16 vCPUs (AMD EPYC).", "pydefect, finite-size charge corrections, 16 runs: 2 to 3 s each on 4 vCPUs, summing to 40 s.", "Its runs, timed or not, include those on the perfect crystal, and the semilocal search for the defect's structures."]}}